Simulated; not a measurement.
{"formula": "CsAgV2Cl8", "space_group": "P-3", "property": "magnetic ordering temperature, exchange couplings and magnons", "method": {"name": "r²SCAN+U+rVV10 (U = 1 eV on V) fit to collinear orders' energies, with a classical Monte Carlo", "program": "The DFT code and UppASD 6.0.2", "known_error": "On oxides and fluorides with a U it was mostly too low, and came within a quarter of the measured ordering temperature for 7 of 9 in our first test but only 1 of 11 in a second, where it gave 0.1 to 2 times the measured one, and it was far too high for a ferromagnetic iodide."}, "notes": ["These values belong to the calculated collinear order, which may well not be the real one, and another order would have others.", "The couplings are from the energies of collinear orders, with the relaxed crystal held. 13 runs were made, in cells of up to 24 atoms. The k-meshes have 12 to 24 points.", "The model leaves out anisotropy, which can hold a collinear order against a small gain.", "The Curie–Weiss temperature is much rougher than an ordering temperature, and can have the wrong sign where couplings compete.", "A coupling's neighbours are the number of such pairs that an atom of its first site has, on average.", "With the same couplings, quantum spins S would have mean-field and Curie–Weiss temperatures (S + 1)/S times as large as these classical ones.", "With a U the couplings and magnons may still be too strong. Classical spins order too low, which can hide that in the temperature.", "The remaining notes are on the crystal's structure and ground state.", "In our tests on five chlorides and bromides, the gap in r²SCAN with a U was up to 1.5 eV too narrow.", "r²SCAN+U+rVV10 can choose the wrong magnetic order, or give one to a crystal that really has none."], "caution": "Some of these results are doubtful; see the notes after them.", "values": {"curie_temperature_K": null, "mean_field_temperature_K": null, "curie_weiss_temperature_K": 2.9, "model_keeps_the_order": false, "magnon_bandwidth_meV": null, "mean_spins_with_what_they_induce_μB": {"V": 2.0}, "chief_couplings": [{"pair": "V–V", "distance_Å": 5.81, "neighbours": 3, "J_meV": -0.05}, {"pair": "V–V", "distance_Å": 6.03, "neighbours": 3, "J_meV": 0.05}, {"pair": "V–V", "distance_Å": 6.45, "neighbours": 6, "J_meV": 0.11}, {"pair": "V–V", "distance_Å": 8.68, "neighbours": 3, "J_meV": 0.02}]}, "structure": {"cell": {"a": 6.446, "c": 9.212}, "sites": [["Cs", "1a", 0, 0, 0], ["Ag", "1b", 0, 0, 0.5], ["V", "2d", "1/3", "2/3", 0.2575], ["Cl", "2d", "1/3", "2/3", 0.0153], ["Cl", "6g", -0.0036, 0.3351, 0.3246]], "relaxed_in": "r²SCAN+U+rVV10 (U = 1 eV on V)", "starting_structure": "a calculated one from the Alexandria database"}, "ground_state": {"method": "r²SCAN+U+rVV10", "program": "dft", "energy_above_hull_meV_per_atom": 89, "magnetic_order": "ferromagnetic", "kind_of_order_is_decided_in_this_method": false}, "notes_on_the_results": {"notes": ["They are fitted to E = −Σ J e·e over pairs of unit vectors, so a positive J favours parallel spins. There are 6 couplings, out to 9.2 Å, which take in those of longer bonds. Of the couplings, 2 are too small to tell from none, and taken as none. The fit misses the energies by 0.01 meV per spin, where those energies span 0.65 meV per spin. One of the orders lies 0.07 meV per spin below the calculated order.", "All of one atom's couplings add up to: V +0.76 meV.", "Cooled in UppASD, the model ends in another collinear order, 0.07 meV per spin below this order. That gain is 15.3% of the cooled state's energy. In that state the V–V pairs at 5.81 Å that are parallel in this order have a mean cosine of −1.00, and the V–V pairs at 8.68 Å that are parallel in this order have a mean cosine of −1.00.", "In a classical Monte Carlo (UppASD) the cooled state orders at 2.6 K, against 3.5 K in mean field. Since that state isn't the collinear order that was calculated, neither of its temperatures is given as a value.", "The remaining notes are on the crystal's structure and ground state.", "The magnetic order is undecided, since the lowest states are too close to rank with confidence.", "The gap depends on the order: in r²SCAN+U+rVV10 and on the same k-points, another state, with opposed spins and no net moment, has a gap that is 0.17 eV wider."]}, "run_times": {"this_property": ["r²SCAN+U+rVV10 single point, 6 runs (spin-polarised): from 7 s (12 atoms, 24 k-points) to 17 s (24 atoms, 12 k-points) on 4 vCPUs (AMD EPYC), summing to 75 s.", "r²SCAN+U+rVV10 single point, 7 runs (24 atoms, 12 k-points, spin-polarised): 7 to 24 s each on 16 vCPUs, summing to 96 s.", "UppASD, classical Heisenberg Monte Carlo temperature scan with the model's ground state (2 spins and 15 couplings per cell, supercells of some thousands of spins): 32 s on 16 vCPUs (AMD EPYC).", "Together these used 39 vCPU-minutes."]}}